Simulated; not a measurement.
{"formula": "Sr6Ni5O15", "space_group": "R32", "property": "band gap and magnetic moments under pressure", "method": {"name": "r²SCAN+U (U = 2.4 eV on Ni), from cells of slightly less and more volume with the shape and atoms relaxed, at 0 K", "program": "dft", "known_error": "In our tests of r²SCAN on nine mostly stiff crystals without moments, the gap's dE/d ln V was on average 1.0 eV from the measured one and its dE/dP 7 meV per GPa, though a soft crystal's error per GPa can be many times that, and those tests say nothing of a magnet's slopes."}, "notes": ["The remaining notes are on the crystal's structure and ground state.", "In our tests on oxides of divalent Mn or Ni, the gap in r²SCAN with a U was mostly too narrow, by up to 1.8 eV.", "r²SCAN+U can choose the wrong magnetic order, or give one to a crystal that really has none."], "caution": "Some of these results are doubtful; see the notes after them.", "values": {"gap_slope_with_pressure_meV_per_GPa": 1.1, "gap_slope_with_log_volume_eV": -0.12, "least_direct_gap_slope_with_log_volume_eV": -0.4, "log_moment_slope_with_log_volume": 0.24, "hydrostatic_bulk_modulus_GPa": 115}, "structure": {"cell": {"a": 9.435, "c": 12.535}, "sites": [["Sr", "9d", 0.3534, 0, 0], ["Sr", "9e", 0.6648, 0, 0.5], ["Ni", "3a", 0, 0, 0], ["Ni", "6c", 0, 0, 0.2091], ["Ni", "6c", 0, 0, 0.4046], ["O", "9e", 0.1507, 0, 0.5], ["O", "18f", 0.0101, 0.8508, 0.6872], ["O", "18f", 0.0193, 0.1643, 0.1232]], "relaxed_in": "r²SCAN+U (U = 2.4 eV on Ni)", "starting_structure": "a guess, made by putting other elements into another crystal's structure, and relaxing or resizing it with learned potentials"}, "ground_state": {"method": "r²SCAN+U", "program": "dft", "energy_above_hull_meV_per_atom": 9, "band_gap_eV": 1.18, "magnetic_order": "ferromagnetic", "kind_of_order_is_decided_in_this_method": false}, "notes_on_the_results": {"notes": ["With 2% less and more volume (steps of 0.02 in ln V), and the shape and atoms relaxed, in the same magnetic order, the pressure changes by +2.41 and −2.19 GPa, which is a bulk modulus of 115 GPa. Each 1% of volume changes a by 0.39% and c by 0.22%.", "The r²SCAN+U gap changes by +2 meV when squeezed and by −2 meV when stretched, so dE/d ln V is −0.12 eV and dE/dP is 1.1 meV per GPa.", "The least direct gap changes by +8 meV when squeezed and by −8 meV when stretched, so its dE/d ln V is −0.40 eV and its dE/dP is 3.5 meV per GPa.", "The integral of the spin density's size, which is 0.08 μB per atom, changes by −0.44% when squeezed and by +0.50% when stretched, so d ln m/d ln V is 0.24. The net moment doesn't change.", "A slope of under 1 eV in the volume is within the method's error, so even its sign is unsure.", "The remaining notes are on the crystal's structure and ground state.", "The magnetic order is undecided, since the lowest states are too close to rank with confidence.", "The gap depends on the order: in r²SCAN+U and on the same k-points, another state, with opposed spins and no net moment, has a gap that is 0.07 eV wider."]}, "run_times": {"this_property": ["r²SCAN+U relaxation in a fixed cell, 5 runs (26 atoms, 112 k-points, spin-polarised): from 44 s (3 steps) to 70 s (5 steps) on 16 vCPUs (AMD EPYC), summing to 4.4 min.", "r²SCAN+U single point with band energies, 3 runs (26 atoms, 112 k-points, bands at 29 k-points, spin-polarised): 41 to 49 s each on 16 vCPUs (AMD EPYC), summing to 2.3 min.", "Together these used 1.8 vCPU-hours."]}}